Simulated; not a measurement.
{"formula": "C3H10Mn2N2Se2", "space_group": "Cmc2_1", "property": "electronic permittivity and Born charges", "method": {"name": "HSE06 perturbation theory, with the ions held, on the structure from r²SCAN+rVV10, in its magnetic order", "program": "dft", "known_error": "In our tests of HSE06 on 15 magnetic insulators, beside four in which it gave no value or didn't finish, the electronic permittivity was typically 6% from the measured one, and no crystal's mean error was much over 10%, except in two compounds of Eu, whose values were 20 and 51% too high, but no tested crystal was molecular or hydrogen-bonded."}, "notes": ["The indices and the reflectance, at normal incidence, hold well below the gap and above the vibrations, and the polarisability is by Clausius and Mossotti's relation. A single permittivity is a mean over directions, and the single index and the reflectance follow from the mean electronic permittivity. The principal indices are listed lowest first, and the birefringence is their spread.", "Tensors have x along a and y in the plane of a and b, and a Born tensor is that of the atom at its site's listed position, with a row for each direction of the field. An element's sites are numbered in the structure's order.", "The structure's stability wasn't tested in HSE06.", "The remaining notes are on the crystal's structure and ground state.", "Without a U, the gap in r²SCAN+rVV10 of a compound with moments on an open d shell can be several times too narrow.", "r²SCAN+rVV10 can choose the wrong magnetic order, or give one to a crystal that really has none."], "caution": "The crystal's structure or ground state is in some doubt; see the notes after the results.", "values": {"electronic_permittivity": 3.51, "refractive_index": 1.87, "principal_refractive_indices": [1.781, 1.901, 1.933], "birefringence": 0.152, "reflectance_below_the_gap": 0.092, "electronic_polarisability_Å3_per_formula_unit": 23.7, "electronic_permittivity_tensor": [[3.17, 0, 0], [0, 3.61, 0], [0, 0, 3.74]], "born_charges_e": [{"site": "N", "mean": -1.05, "tensor": [[-1.38, 0.03, -0.08], [-0.1, -0.9, 0.05], [0.07, 0.07, -0.88]]}, {"site": "H1", "mean": -0.04, "tensor": [[0.01, 0, 0], [0, -0.23, -0.03], [0, 0.02, 0.1]]}, {"site": "H2", "mean": -0.04, "tensor": [[0.02, 0, 0], [0, 0.07, -0.02], [0, -0.07, -0.22]]}, {"site": "H3", "mean": 0.0, "tensor": [[0.06, 0.08, 0.02], [0.1, -0.14, 0], [0, 0.02, 0.07]]}, {"site": "H4", "mean": -0.01, "tensor": [[0.05, 0.01, -0.08], [0.02, 0.08, -0.03], [-0.1, -0.05, -0.15]]}, {"site": "H5", "mean": 0.37, "tensor": [[0.27, -0.24, -0.12], [-0.34, 0.68, 0.06], [-0.07, -0.01, 0.17]]}, {"site": "H6", "mean": 0.37, "tensor": [[0.28, 0.17, 0.22], [0.13, 0.22, 0.09], [0.3, 0.16, 0.62]]}, {"site": "Mn", "mean": 1.67, "tensor": [[1.19, -0.05, 0], [-0.33, 1.78, 0.06], [0.21, 0.19, 2.04]]}, {"site": "C1", "mean": -0.05, "tensor": [[-0.37, 0, 0], [0, 0.15, 0.08], [0, 0.05, 0.07]]}, {"site": "C2", "mean": 0.41, "tensor": [[0.83, -0.18, 0.19], [-0.05, 0.15, -0.05], [0.07, -0.07, 0.24]]}, {"site": "Se", "mean": -1.7, "tensor": [[-1.13, 0.01, 0.03], [0.05, -1.88, 0.01], [0.04, 0.03, -2.08]]}]}, "structure": {"cell": {"a": 20.244, "b": 6.594, "c": 6.54}, "sites": [["N", "8b", 0.1247, 0.1946, 0], ["H", "4a", 0, 0.0116, 0.0043], ["H", "4a", 0, 0.2136, 0.182], ["H", "8b", 0.0608, 0.4311, 0.93], ["H", "8b", 0.0611, 0.231, 0.7531], ["H", "8b", 0.1293, 0.0405, -0.0137], ["H", "8b", 0.1278, 0.2256, 0.1532], ["Mn", "8b", 0.2101, 0.3426, 0.8643], ["C", "4a", 0, 0.1775, 0.0181], ["C", "8b", 0.0614, 0.2655, 0.9168], ["Se", "8b", 0.184, 0.3026, 0.4881]], "relaxed_in": "r²SCAN+rVV10", "starting_structure": "a measured one from the Crystallography Open Database"}, "ground_state": {"method": "r²SCAN+rVV10", "program": "dft", "energy_above_hull_meV_per_atom": 57, "magnetic_order": "antiferromagnetic"}, "notes_on_the_results": {"notes": ["The remaining notes are on the crystal's structure and ground state.", "A non-collinear magnetic order, of which none was calculated, is likely to be lower."]}, "run_times": {"this_property": ["HSE06 single point (38 atoms, 15 k-points, spin-polarised): 38 s on 16 vCPUs (AMD EPYC).", "HSE06 DFPT permittivity and Born charges with their ground state (38 atoms, 15 k-points, further k-points of its own for the field's response, spin-polarised): 4.1 min on 32 vCPUs (AMD EPYC).", "Together these used 2.4 vCPU-hours."]}}